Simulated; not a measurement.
{"material": "YS on 4H-SiC(000-1)", "family": "contacts to silicon carbide", "design": {"semiconductor": "4H-SiC", "face": "(000-1)", "contact": "YS"}, "name": "YS on 4H-SiC(000-1)", "semiconductor": "4H-SiC", "semiconductor_face": "(000-1)", "contact": "YS", "contact_structure": "relaxed from COD 1539528", "contact_space_group": "Fm-3m", "spin": "none, so any magnetic order is left out", "terminating_element": null, "segregated_element": null, "method": "Periodic cells of alternating semiconductor and contact, each with two interfaces and its own orientation of the contact, which takes the strain. The learned potential PET-MAD chose each cell's endings and arrangement. Our DFT code then relaxed all but the semiconductor's middle in r²SCAN (PAW, 480 eV). A barrier joins r²SCAN's Fermi level to the bulk's HSE06 band edges through the electrostatic potential in that middle, with spin–orbit coupling in the valence edge. It is the named face's, and the interface energy is the mean of that face's and the opposite one's. The interface energy is against the bulk semiconductor and the strained contact, whose strain energy is the learned potential's, at the chemical potentials given, which are in the middle of any range that is left free, and against the pure element for any added atoms. That with no reservoir has each cell at the potentials that favour it least, of those that the two crystals allow. A relaxation has settled once its forces are under 0.12 eV/Å and the next step promises under 0.03 eV, or once they are under 0.35 eV/Å and two steps have gained under 0.03 eV.", "check_against_measurements": {"summary": "This method failed its comparison with measurements on such contacts. Against 8 published barriers of cleanly laid or reacted contacts on bare 6H-SiC, it was 0.39 eV off (root mean square), and 0.18 eV too high on average. Seven more, on oxygen-covered 3C-SiC, were 0.71 eV too low. Over all 15, the difference between two contacts was 0.51 eV off, which is worse than the 0.41 eV of predicting none, and had the right sign in only 12 of 23 pairs that differ by 0.2 eV or more. Most compounds, and interface energies, are unchecked. The calculated gaps are 0.11 to 0.14 eV under the measured ones in Hara's thesis (Kyoto University). So these values are this method's, and aren't known to be a real contact's.", "properties": {}}, "notes": ["with one cell, the barrier is that of the arrangement found, and another search could give a different one", "on this polar face the barrier is rough, as the potential's slope in the semiconductor's middle is followed in a straight line to the face", "every interface is clean and at 0 K; the search lets the outer 3 to 4 Å of each crystal mix, which for a reactive metal can take up most or all of the contact, as that may be only 11 Å thick", "the search is short and can miss the lowest arrangement, and the barriers have no image lowering or band bending", "the k-mesh is shifted to leave out the zone's centre, so states at a band's very edge aren't sampled; a negative barrier means that the Fermi level lies in the band, and its size is rough", "VASP supplied the band edges' small steps from the k-mesh to the true extrema, and the spin–orbit shift", "the search could add or remove outer atoms, so the element that meets the contact needn't be the one that usually ends this face"], "caution": "Some of these results are doubtful; see the notes after them.", "electron_barrier_eV": 2.97, "hole_barrier_eV": 0.17, "hse06_band_gap_eV": 3.14, "interface_energy_J_per_m2": 1.41, "interface_energy_with_no_reservoir_J_per_m2": 1.41, "values_are": "means over the cells", "cells_without_a_result": 0, "barrier_standard_error_eV": 0.27, "barrier_standard_error_is": "from the 0.27 eV by which such a contact's cells usually scatter", "chemical_potentials_against_the_elements_eV": {"Si": -0.36, "C": -0.36, "Y": -2.28, "S": -2.28}, "cells": [{"contact_face": "(100)", "contact_strains_percent": [0.2, -3.6], "area_angstrom2": 73.7, "formula": "C81S25Si81Y25", "electron_barrier_eV": 2.97, "hole_barrier_eV": 0.17, "interface_energy_J_per_m2": 1.41, "rough_electron_barrier_at_the_opposite_face_eV": 1.37, "k_mesh": [6, 2, 1], "largest_force_eV_per_angstrom": 0.087, "relaxation_settled": true, "thickest_mixed_layer_angstrom": 0.0, "contact_atoms": 50, "contact_atoms_over_3.6_angstrom_from_the_semiconductors": 33, "structure_from_the_learned_potential": {"lattice_angstrom": [[4.614, 2.664, 0.0], [-9.227, 10.655, 0.0], [3.611, -2.749, 38.272]], "species": ["S", "S", "S", "S", "S", "Y", "Y", "Y", "Y", "Y", "S", "S", "S", "S", "S", "Y", "Y", "Y", "Y", "Y", "Si", "Si", "Si", "Si", "Si", "Si", "Si", "Si", "Si", "C", "C", "C", "C", "C", "C", "C", "C", "C", "Si", "Si", "Si", "Si", "Si", "Si", "Si", "Si", "Si", "C", "C", "C", "C", "C", "C", "C", "C", "C", "Si", "Si", "Si", "Si", "Si", "Si", "Si", "Si", "Si", "C", "C", "C", "C", "C", "C", "C", "C", "C", "Si", "Si", "Si", "Si", "Si", "Si", "Si", "Si", "Si", "C", "C", "C", "C", "C", "C", "C", "C", "C", "Si", "Si", "Si", "Si", "Si", "Si", "Si", "Si", "Si", "C", "C", "C", "C", "C", "C", "C", "C", "C", "Si", "Si", "Si", "Si", "Si", "Si", "Si", "Si", "Si", "C", "C", "C", "C", "C", "C", "C", "C", "C", "Si", "Si", "Si", "Si", "Si", "Si", "Si", "Si", "Si", "C", "C", "C", "C", "C", "C", "C", "C", "C", "Si", "Si", "Si", "Si", "Si", "Si", "Si", "Si", "Si", "C", "C", "C", "C", "C", "C", "C", "C", "C", "Si", "Si", "Si", "Si", "Si", "Si", "Si", "Si", "Si", "C", "C", "C", "C", "C", "C", "C", "C", "C", "Y", "Y", "Y", "Y", "Y", "S", "S", "S", "S", "S", "Y", "Y", "Y", "Y", "Y", "S", "S", "S", "S", "S", "Y", "Y", "Y", "Y", "Y", "S", "S", "S", "S", "S"], "cartesian_positions_angstrom": [[-3.435, 8.906, -16.528], [3.024, 3.049, -16.527], [-0.666, 4.112, -16.515], [-4.36, 5.178, -16.518], [-7.132, 9.971, -16.512], [-5.743, 7.575, -16.621], [0.717, 1.715, -16.607], [1.64, 5.444, -16.587], [-2.054, 6.51, -16.588], [-4.824, 11.301, -16.587], [-5.726, 7.603, -13.888], [0.753, 1.712, -13.866], [-4.867, 11.286, -13.855], [-2.057, 6.488, -13.85], [1.628, 5.474, -13.85], [-7.199, 9.925, -13.092], [-4.41, 5.215, -13.024], [-0.635, 4.068, -12.985], [-3.366, 8.92, -12.92], [3.044, 3.13, -12.914], [-3.073, 10.689, -10.435], [-1.531, 8.006, -10.428], [-9.191, 10.633, -10.422], [-1.524, 2.656, -10.418], [-0.018, 5.376, -10.398], [-6.163, 10.668, -10.396], [1.527, 2.691, -10.391], [-3.053, 5.294, -10.392], [-4.599, 7.986, -10.384], [-3.066, 8.9, -9.784], [3.095, 3.543, -9.782], [-0.008, 3.577, -9.765], [-4.603, 6.206, -9.761], [-6.145, 8.879, -9.758], [-4.614, 11.538, -9.762], [1.53, 0.91, -9.751], [-1.554, 6.24, -9.755], [1.55, 6.192, -9.75], [-3.075, 8.888, -7.883], [3.082, 3.549, -7.881], [-4.611, 11.544, -7.877], [-0.005, 3.563, -7.872], [-6.15, 8.881, -7.873], [-1.542, 6.227, -7.871], [-4.61, 6.213, -7.871], [1.542, 6.209, -7.868], [1.535, 0.897, -7.869], [-0.005, 1.785, -7.252], [-1.537, 9.767, -7.254], [1.542, 4.434, -7.254], [-3.079, 7.114, -7.253], [-4.612, 9.77, -7.255], [-6.15, 12.433, -7.254], [-7.689, 9.772, -7.253], [-1.542, 4.448, -7.251], [0.002, 7.103, -7.25], [-0.001, 1.779, -5.355], [-7.688, 9.769, -5.356], [-6.149, 12.432, -5.356], [-6.15, 7.104, -5.356], [-4.612, 9.768, -5.357], [0.002, 7.104, -5.354], [-3.077, 7.108, -5.355], [1.54, 4.438, -5.356], [-1.538, 4.444, -5.354], [1.539, 0.891, -4.724], [-6.15, 8.88, -4.724], [-4.612, 11.543, -4.723], [-4.613, 6.216, -4.722], [-3.075, 8.882, -4.722], [-3.074, 3.551, -4.723], [-1.538, 6.219, -4.722], [3.077, 3.552, -4.721], [0.0, 3.554, -4.722], [1.538, 0.888, -2.832], [-6.152, 8.879, -2.832], [-4.614, 11.543, -2.832], [-4.614, 6.215, -2.832], [-3.076, 8.879, -2.832], [-3.076, 3.552, -2.832], [-1.538, 6.215, -2.832], [3.076, 3.552, -2.832], [0.0, 3.552, -2.832], [-6.152, 10.655, -2.209], [-4.614, 7.991, -2.209], [-3.076, 10.655, -2.209], [-3.076, 5.327, -2.209], [-1.538, 7.991, -2.209], [-1.538, 2.664, -2.209], [0.0, 5.327, -2.209], [0.0, 0.0, -2.209], [1.538, 2.664, -2.209], [-6.152, 10.655, -0.315], [-4.614, 7.991, -0.315], [-3.076, 10.655, -0.315], [-3.076, 5.327, -0.315], [-1.538, 7.991, -0.315], [-1.538, 2.664, -0.315], [0.0, 5.327, -0.315], [0.0, 0.0, -0.315], [1.538, 2.664, -0.315], [1.538, 0.888, 0.315], [-6.152, 8.879, 0.315], [-4.614, 11.543, 0.315], [-4.614, 6.215, 0.315], [-3.076, 8.879, 0.315], [-3.076, 3.552, 0.315], [-1.538, 6.215, 0.315], [3.076, 3.552, 0.315], [0.0, 3.552, 0.315], [1.538, 0.888, 2.203], [-6.152, 8.879, 2.203], [-4.614, 11.543, 2.203], [-4.614, 6.215, 2.203], [-3.076, 8.879, 2.203], [-3.076, 3.552, 2.203], [-1.538, 6.215, 2.203], [3.076, 3.552, 2.203], [0.0, 3.552, 2.203], [0.0, 1.776, 2.826], [-7.69, 9.767, 2.826], [-6.152, 12.431, 2.826], [-6.152, 7.103, 2.826], [-4.614, 9.767, 2.826], [0.0, 7.103, 2.826], [-3.076, 7.103, 2.826], [1.538, 4.44, 2.826], [-1.538, 4.44, 2.826], [0.0, 1.774, 4.729], [-7.689, 9.77, 4.729], [-6.155, 12.429, 4.727], [-6.149, 7.101, 4.729], [-4.613, 9.768, 4.727], [-0.002, 7.104, 4.729], [-3.078, 7.1, 4.727], [1.54, 4.438, 4.729], [-1.538, 4.441, 4.729], [1.536, 0.888, 5.363], [-6.151, 8.879, 5.351], [-4.616, 11.545, 5.347], [-4.613, 6.213, 5.362], [-3.074, 8.875, 5.347], [-3.077, 3.552, 5.35], [-1.541, 6.218, 5.353], [3.077, 3.546, 5.353], [0.0, 3.55, 5.35], [-4.622, 11.549, 7.245], [-3.072, 8.866, 7.244], [-0.001, 3.546, 7.25], [-3.079, 3.552, 7.249], [-6.15, 8.877, 7.249], [3.081, 3.536, 7.256], [-1.547, 6.224, 7.257], [-4.609, 6.206, 7.274], [1.536, 0.893, 7.276], [-3.09, 10.645, 7.821], [-1.544, 2.648, 7.836], [-0.014, 5.327, 7.837], [-4.611, 7.99, 7.854], [-6.148, 10.653, 7.856], [1.538, 2.677, 7.875], [-3.063, 5.318, 7.876], [-9.222, 10.648, 7.884], [-1.54, 7.996, 7.884], [-3.126, 10.623, 9.707], [-1.587, 2.643, 9.733], [-0.04, 5.291, 9.735], [-4.646, 8.006, 9.77], [-6.15, 10.615, 9.775], [1.537, 2.701, 9.817], [-3.04, 5.306, 9.819], [-1.503, 8.028, 9.837], [-9.176, 10.665, 9.838], [-6.215, 8.838, 10.34], [-0.062, 3.542, 10.377], [1.503, 6.163, 10.38], [1.583, 0.931, 10.39], [-4.551, 6.226, 10.391], [-3.088, 8.889, 10.445], [-4.607, 11.526, 10.448], [-1.522, 6.259, 10.456], [3.12, 3.541, 10.459], [-6.221, 12.121, 12.267], [-3.397, 7.22, 12.271], [0.15, 6.219, 12.39], [-0.714, 2.374, 12.396], [-2.657, 10.92, 12.431], [-4.945, 9.592, 13.387], [1.539, 3.789, 13.397], [-2.111, 4.793, 13.394], [-1.171, 8.586, 13.415], [-8.542, 10.703, 13.417], [-4.908, 9.617, 16.096], [1.558, 3.759, 16.12], [-2.134, 4.826, 16.115], [-8.59, 10.688, 16.138], [-1.208, 8.556, 16.136], [-2.601, 10.948, 16.122], [-0.748, 2.426, 16.128], [0.173, 6.158, 16.122], [-6.283, 12.02, 16.138], [-3.514, 7.224, 16.136], [-3.516, 7.221, 18.946], [0.174, 6.158, 18.934], [-6.284, 12.018, 18.946], [-2.595, 10.951, 18.936], [-0.748, 2.428, 18.941], [-2.132, 4.825, 18.895], [1.558, 3.76, 18.912], [-4.902, 9.62, 18.897], [-1.211, 8.556, 18.917], [-8.591, 10.686, 18.92]]}, "structure_relaxed_in_r2scan": {"lattice_angstrom": [[4.614, 2.664, 0.0], [-9.227, 10.655, 0.0], [3.625, -2.729, 38.254]], "species": ["S", "S", "S", "S", "S", "Y", "Y", "Y", "Y", "Y", "S", "S", "S", "S", "S", "Y", "Y", "Y", "Y", "Y", "Si", "Si", "Si", "Si", "Si", "Si", "Si", "Si", "Si", "C", "C", "C", "C", "C", "C", "C", "C", "C", "Si", "Si", "Si", "Si", "Si", "Si", "Si", "Si", "Si", "C", "C", "C", "C", "C", "C", "C", "C", "C", "Si", "Si", "Si", "Si", "Si", "Si", "Si", "Si", "Si", "C", "C", "C", "C", "C", "C", "C", "C", "C", "Si", "Si", "Si", "Si", "Si", "Si", "Si", "Si", "Si", "C", "C", "C", "C", "C", "C", "C", "C", "C", "Si", "Si", "Si", "Si", "Si", "Si", "Si", "Si", "Si", "C", "C", "C", "C", "C", "C", "C", "C", "C", "Si", "Si", "Si", "Si", "Si", "Si", "Si", "Si", "Si", "C", "C", "C", "C", "C", "C", "C", "C", "C", "Si", "Si", "Si", "Si", "Si", "Si", "Si", "Si", "Si", "C", "C", "C", "C", "C", "C", "C", "C", "C", "Si", "Si", "Si", "Si", "Si", "Si", "Si", "Si", "Si", "C", "C", "C", "C", "C", "C", "C", "C", "C", "Si", "Si", "Si", "Si", "Si", "Si", "Si", "Si", "Si", "C", "C", "C", "C", "C", "C", "C", "C", "C", "Y", "Y", "Y", "Y", "Y", "S", "S", "S", "S", "S", "Y", "Y", "Y", "Y", "Y", "S", "S", "S", "S", "S", "Y", "Y", "Y", "Y", "Y", "S", "S", "S", "S", "S"], "cartesian_positions_angstrom": [[-3.436, 8.894, -16.36], [3.018, 3.032, -16.36], [-0.683, 4.09, -16.344], [-4.378, 5.156, -16.327], [-7.144, 9.95, -16.325], [-5.742, 7.563, -16.453], [0.712, 1.7, -16.461], [1.624, 5.42, -16.465], [-2.072, 6.488, -16.46], [-4.839, 11.283, -16.466], [-5.672, 7.592, -13.676], [0.75, 1.729, -13.71], [-4.861, 11.261, -13.775], [-2.096, 6.469, -13.753], [1.623, 5.409, -13.737], [-7.207, 9.932, -13.091], [-4.406, 5.104, -12.986], [-0.677, 4.06, -12.868], [-3.329, 8.92, -12.743], [3.049, 3.106, -12.774], [-3.076, 10.73, -10.433], [-1.512, 7.978, -10.428], [-9.157, 10.614, -10.425], [-1.545, 2.665, -10.395], [-0.016, 5.432, -10.421], [-6.162, 10.68, -10.462], [1.515, 2.675, -10.33], [-3.014, 5.271, -10.439], [-4.622, 7.983, -10.269], [-3.062, 8.907, -9.835], [3.103, 3.538, -9.818], [-0.013, 3.596, -9.8], [-4.588, 6.201, -9.782], [-6.144, 8.891, -9.747], [-4.617, 11.536, -9.74], [1.535, 0.91, -9.734], [-1.555, 6.242, -9.721], [1.553, 6.194, -9.715], [-3.079, 8.886, -7.882], [3.079, 3.543, -7.882], [-4.616, 11.542, -7.874], [-0.011, 3.569, -7.876], [-6.153, 8.886, -7.862], [-1.546, 6.225, -7.862], [-4.606, 6.206, -7.87], [1.541, 6.208, -7.856], [1.535, 0.895, -7.862], [-0.01, 1.786, -7.267], [-1.538, 9.763, -7.269], [1.541, 4.428, -7.259], [-3.083, 7.116, -7.256], [-4.61, 9.767, -7.254], [-6.15, 12.433, -7.251], [-7.692, 9.77, -7.249], [-1.541, 4.447, -7.244], [0.001, 7.102, -7.244], [-0.006, 1.78, -5.356], [-7.691, 9.769, -5.352], [-6.151, 12.434, -5.352], [-6.154, 7.101, -5.355], [-4.612, 9.768, -5.352], [0.0, 7.105, -5.349], [-3.079, 7.109, -5.352], [1.538, 4.434, -5.353], [-1.538, 4.442, -5.349], [1.535, 0.892, -4.731], [-6.152, 8.878, -4.732], [-4.615, 11.543, -4.728], [-4.615, 6.218, -4.729], [-3.076, 8.881, -4.727], [-3.076, 3.549, -4.729], [-1.541, 6.218, -4.728], [3.076, 3.552, -4.727], [-0.001, 3.553, -4.727], [1.538, 0.888, -2.832], [-6.152, 8.879, -2.832], [-4.614, 11.543, -2.832], [-4.614, 6.215, -2.832], [-3.076, 8.879, -2.832], [-3.076, 3.552, -2.832], [-1.538, 6.215, -2.832], [3.076, 3.552, -2.832], [0.0, 3.552, -2.832], [-6.152, 10.655, -2.209], [-4.614, 7.991, -2.209], [-3.076, 10.655, -2.209], [-3.076, 5.327, -2.209], [-1.538, 7.991, -2.209], [-1.538, 2.664, -2.209], [0.0, 5.327, -2.209], [0.0, 0.0, -2.209], [1.538, 2.664, -2.209], [-6.152, 10.655, -0.315], [-4.614, 7.991, -0.315], [-3.076, 10.655, -0.315], [-3.076, 5.327, -0.315], [-1.538, 7.991, -0.315], [-1.538, 2.664, -0.315], [0.0, 5.327, -0.315], [0.0, 0.0, -0.315], [1.538, 2.664, -0.315], [1.538, 0.888, 0.315], [-6.152, 8.879, 0.315], [-4.614, 11.543, 0.315], [-4.614, 6.215, 0.315], [-3.076, 8.879, 0.315], [-3.076, 3.552, 0.315], [-1.538, 6.215, 0.315], [3.076, 3.552, 0.315], [0.0, 3.552, 0.315], [1.538, 0.888, 2.203], [-6.152, 8.879, 2.203], [-4.614, 11.543, 2.203], [-4.614, 6.215, 2.203], [-3.076, 8.879, 2.203], [-3.076, 3.552, 2.203], [-1.538, 6.215, 2.203], [3.076, 3.552, 2.203], [0.0, 3.552, 2.203], [0.0, 1.776, 2.826], [-7.69, 9.767, 2.826], [-6.152, 12.431, 2.826], [-6.152, 7.103, 2.826], [-4.614, 9.767, 2.826], [0.0, 7.103, 2.826], [-3.076, 7.103, 2.826], [1.538, 4.44, 2.826], [-1.538, 4.44, 2.826], [0.0, 1.774, 4.728], [-7.69, 9.77, 4.728], [-6.154, 12.43, 4.725], [-6.149, 7.101, 4.729], [-4.613, 9.767, 4.726], [-0.001, 7.104, 4.728], [-3.077, 7.101, 4.725], [1.539, 4.438, 4.728], [-1.539, 4.441, 4.728], [1.537, 0.89, 5.359], [-6.151, 8.879, 5.348], [-4.617, 11.546, 5.344], [-4.612, 6.213, 5.359], [-3.075, 8.875, 5.344], [-3.077, 3.552, 5.348], [-1.54, 6.218, 5.35], [3.077, 3.548, 5.35], [-0.001, 3.551, 5.349], [-4.622, 11.551, 7.238], [-3.073, 8.868, 7.238], [0.0, 3.549, 7.244], [-3.078, 3.554, 7.244], [-6.15, 8.879, 7.244], [3.08, 3.539, 7.248], [-1.546, 6.225, 7.249], [-4.609, 6.21, 7.266], [1.536, 0.894, 7.267], [-3.091, 10.647, 7.819], [-1.541, 2.65, 7.84], [-0.013, 5.332, 7.842], [-4.609, 7.992, 7.861], [-6.148, 10.657, 7.861], [1.54, 2.679, 7.875], [-3.062, 5.322, 7.875], [-9.222, 10.652, 7.882], [-1.538, 7.997, 7.882], [-3.12, 10.63, 9.689], [-1.587, 2.647, 9.724], [-0.038, 5.294, 9.727], [-4.652, 8.011, 9.77], [-6.153, 10.613, 9.77], [1.527, 2.701, 9.802], [-3.048, 5.301, 9.803], [-1.51, 8.025, 9.814], [-9.184, 10.664, 9.815], [-6.212, 8.844, 10.347], [-0.058, 3.553, 10.386], [1.513, 6.165, 10.39], [1.563, 0.926, 10.4], [-4.568, 6.215, 10.403], [-3.087, 8.901, 10.45], [-4.599, 11.525, 10.453], [-1.532, 6.253, 10.47], [3.11, 3.54, 10.471], [-6.217, 12.168, 12.183], [-3.35, 7.196, 12.188], [0.15, 6.211, 12.349], [-0.724, 2.381, 12.354], [-2.677, 10.907, 12.385], [-4.957, 9.586, 13.458], [1.532, 3.804, 13.472], [-2.104, 4.785, 13.48], [-1.148, 8.592, 13.485], [-8.53, 10.723, 13.49], [-4.905, 9.618, 16.068], [1.562, 3.762, 16.1], [-2.127, 4.826, 16.116], [-8.588, 10.694, 16.114], [-1.202, 8.557, 16.103], [-2.598, 10.949, 16.259], [-0.744, 2.43, 16.269], [0.178, 6.161, 16.267], [-6.278, 12.023, 16.279], [-3.509, 7.227, 16.281], [-3.506, 7.226, 19.093], [0.177, 6.161, 19.084], [-6.279, 12.019, 19.088], [-2.596, 10.955, 19.081], [-0.744, 2.43, 19.092], [-2.128, 4.827, 18.99], [1.562, 3.763, 18.983], [-4.9, 9.621, 18.975], [-1.202, 8.56, 18.979], [-8.587, 10.688, 18.984]]}}], "notes_on_the_results": {"notes": ["at hole barriers under 0.48 eV the Fermi level is inside r²SCAN's own valence band, whose holes may hold the barrier up"]}, "run_times": ["structure search with the learned potential PET-MAD, 3 runs (165 to 212 atoms): 915 to 1,055 s each on 16 vCPUs (AMD EPYC).", "r²SCAN relaxation in our DFT code (212 atoms): 1,534 s on 16 vCPUs (Intel Xeon).", "r²SCAN single point in our DFT code (212 atoms): 397 s on 16 vCPUs (AMD EPYC)."]}